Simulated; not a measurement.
{"material": "amorphous La₁O₁.₂₉N₀.₁₄ on AlGaAs₂", "family": "amorphous insulators on silicon, germanium and other cubic channels", "design": {"channel": "AlGaAs2", "host": "La", "guest": null, "share": 0.4, "nitrogen": 0.1}, "what": "one periodic stack of amorphous La₁O₁.₂₉N₀.₁₄ and AlGaAs₂(001), with two interfaces", "formula": "Al24Ga24La48As40N8O72", "method": "A stack is periodic, with two abrupt interfaces on AlGaAs₂(001), and has no native oxide, interlayer, hydrogen or fixed charge. Both of the channel's faces end in Al and Ga. The insulator has just enough extra anions to take the electrons of the faces' cut bonds. The channel is an unstrained, ordered cell of eight atoms, and not a random alloy. The insulator was melted and quenched between the faces by the learned potential PET-MAD, with every mass set to 25 u, under restraints that keep the channel whole, its back bonds free of anions, the anions apart and the film unpolarised. Then r²SCAN relaxed it for up to about eight steps at one k-point, with the channel's inner planes held, and lined up the two sides by the potentials at their atoms. The insulator's edges are medians over 6 cells of the glass alone, which PET-MAD quenched and r²SCAN relaxed. They are from PBE0 with 1/ε∞ of exact exchange, in one snapshot of PET-MAD's zero-point and 300 K vibrations. The channel's edges are HSE06's at r²SCAN's lattice, with the valence edge raised as spin–orbit coupling raises r²SCAN's. The code is our DFT code, but for the channel's lattice and spin–orbit shift and the glass's ε∞, which are VASP's.", "check_against_measurements": {"summary": "This method failed its check, against internal photoemission from one group on 12 channels and photoemission from seven groups on silicon. Between channels, a change in the insulator's conduction edge over the channel's valence edge was 0.68 eV off (root mean square), where 0.5 was allowed and predicting no change gives 0.70. A change of insulator was 0.69 eV off for electrons, against 0.64, and 0.87 for holes, against 0.92. Without silica, both were about twice as far off as predicting no change. Against internal photoemission, the conduction edges of insulators other than silica lay 0.5 eV too low on silicon, on average, and 0.5 eV too high on germanium. Barriers for holes were 0.7 eV too high on average, and Al₂O₃'s and HfO₂'s on silicon 0.9 to 2.3 eV too high. Nine of the alloy channels weren't compared, SiGe among them. The channel's gap, which the barrier for electrons subtracts, is unchecked, as are the density, the permittivity and the bonds.", "properties": {}}, "caveats": ["The potential feels no long-range field, and it sets where the ions near the interface end up, and so the interface's dipole. Melting eight pairs again in r²SCAN moved their mean barriers by up to 0.7 eV, and the standard errors leave that out.", "A stack has a gap if r²SCAN gives it over 0.3 eV at its one k-point. The others are averaged in, and the mean is unsound if they are the majority.", "By our own rule, a cell is partly crystallised if its cations' strongest Bragg peak is over half a perfect crystal's. Glassy ones have 0.15 to 0.4 of it, and some lie between.", "The hybrid's gaps of these glasses can miss those of real films by about 2 eV either way. Silica's is 9.9 eV against a measured 8.9 (Afanas'ev and Stesmans, 2000)."], "this_stack": {"electron_barrier_ev": 0.839, "hole_barrier_ev": 1.343, "r2scan_gap_at_one_k_point_ev": 2.067}, "mean_of_all_stacks": {"electron_barrier_ev": 1.019, "hole_barrier_ev": 1.164, "percent_with_a_gap": 100.0}, "partly_crystallised": false, "strongest_bragg_peak_of_the_cations": 0.285, "mean_atom_of_the_channel_faces": {"bonds_to_insulator_anions": 1.875, "bonds_to_insulator_cations": 0.0, "bonds_along_the_face": 0.0, "share_with_under_four_bonds": 0.125}, "largest_force_left_ev_angstrom": 0.241, "quench_ps": 13.8, "structure_from_learned_potential": {"lattice_angstrom": [[11.347, 0.0, 0.0], [0.0, 11.347, 0.0], [0.0, 0.0, 34.154]], "sites_fractional": [["Al", 0.9864, 0.9812, 0.4178], ["Ga", 0.2739, 0.2905, 0.4026], ["Al", 0.9746, 0.4877, 0.4212], ["Ga", 0.2783, 0.7791, 0.4137], ["Al", 0.4827, 0.0067, 0.4203], ["Ga", 0.7891, 0.2871, 0.4036], ["Al", 0.4618, 0.4808, 0.4204], ["Ga", 0.7958, 0.7619, 0.4172], ["As", 0.113, 0.3875, 0.3738], ["As", 0.3748, 0.1265, 0.3726], ["As", 0.1271, 0.877, 0.3743], ["As", 0.3846, 0.6312, 0.3744], ["As", 0.6162, 0.3802, 0.3763], ["As", 0.8791, 0.1187, 0.3736], ["As", 0.6309, 0.8814, 0.3805], ["As", 0.8828, 0.6225, 0.3721], ["Al", 0.0013, 0.2496, 0.332], ["Ga", 0.249, 0.0002, 0.3318], ["Al", 0.0041, 0.7503, 0.3321], ["Ga", 0.2502, 0.5056, 0.3326], ["Al", 0.5031, 0.2514, 0.332], ["Ga", 0.7482, 0.9999, 0.3329], ["Al", 0.5096, 0.7569, 0.3335], ["Ga", 0.7475, 0.5031, 0.3328], ["As", 0.1246, 0.125, 0.2907], ["As", 0.3754, 0.375, 0.2907], ["As", 0.1246, 0.625, 0.2907], ["As", 0.3754, 0.875, 0.2907], ["As", 0.6246, 0.125, 0.2907], ["As", 0.8754, 0.375, 0.2907], ["As", 0.6246, 0.625, 0.2907], ["As", 0.8754, 0.875, 0.2907], ["Al", 0.0, 0.0, 0.2492], ["Ga", 0.25, 0.25, 0.2492], ["Al", 0.0, 0.5, 0.2492], ["Ga", 0.25, 0.75, 0.2492], ["Al", 0.5, 0.0, 0.2492], ["Ga", 0.75, 0.25, 0.2492], ["Al", 0.5, 0.5, 0.2492], ["Ga", 0.75, 0.75, 0.2492], ["As", 0.1246, 0.375, 0.2076], ["As", 0.3754, 0.125, 0.2076], ["As", 0.1246, 0.875, 0.2076], ["As", 0.3754, 0.625, 0.2076], ["As", 0.6246, 0.375, 0.2076], ["As", 0.8754, 0.125, 0.2076], ["As", 0.6246, 0.875, 0.2076], ["As", 0.8754, 0.625, 0.2076], ["Al", 0.0, 0.25, 0.1661], ["Ga", 0.25, 0.0, 0.1661], ["Al", 0.0, 0.75, 0.1661], ["Ga", 0.25, 0.5, 0.1661], ["Al", 0.5, 0.25, 0.1661], ["Ga", 0.75, 0.0, 0.1661], ["Al", 0.5, 0.75, 0.1661], ["Ga", 0.75, 0.5, 0.1661], ["As", 0.1246, 0.125, 0.1246], ["As", 0.3754, 0.375, 0.1246], ["As", 0.1246, 0.625, 0.1246], ["As", 0.3754, 0.875, 0.1246], ["As", 0.6246, 0.125, 0.1246], ["As", 0.8754, 0.375, 0.1246], ["As", 0.6246, 0.625, 0.1246], ["As", 0.8754, 0.875, 0.1246], ["Al", 0.0034, 0.9981, 0.0817], ["Ga", 0.2492, 0.249, 0.0827], ["Al", 0.0036, 0.4973, 0.0818], ["Ga", 0.2464, 0.7524, 0.0824], ["Al", 0.5002, 0.999, 0.0836], ["Ga", 0.757, 0.2447, 0.0834], ["Al", 0.5012, 0.4989, 0.0836], ["Ga", 0.7529, 0.7471, 0.0825], ["As", 0.1206, 0.3666, 0.0369], ["As", 0.3769, 0.1229, 0.0426], ["As", 0.1286, 0.8776, 0.0369], ["As", 0.3703, 0.622, 0.0417], ["As", 0.6318, 0.3716, 0.0451], ["As", 0.8844, 0.1262, 0.0382], ["As", 0.623, 0.8754, 0.0416], ["As", 0.8833, 0.6237, 0.04], ["Al", 0.029, 0.216, 0.9903], ["Ga", 0.2508, 0.0216, 0.9955], ["Al", 0.9762, 0.7732, 0.9963], ["Ga", 0.2752, 0.4698, 0.0004], ["Al", 0.4934, 0.2635, 0.0059], ["Ga", 0.7682, 0.9809, 0.0028], ["Al", 0.5236, 0.7214, 0.0039], ["Ga", 0.7402, 0.5021, 0.0018], ["O", 0.8383, 0.2349, 0.7064], ["O", 0.4652, 0.4975, 0.8936], ["O", 0.3929, 0.3658, 0.9865], ["La", 0.5219, 0.9483, 0.9304], ["O", 0.5389, 0.1561, 0.5593], ["O", 0.6952, 0.9543, 0.575], ["O", 0.3626, 0.4926, 0.6966], ["O", 0.3905, 0.8891, 0.4365], ["O", 0.3989, 0.3883, 0.5394], ["La", 0.9011, 0.4459, 0.839], ["N", 0.7256, 0.5586, 0.8626], ["O", 0.1397, 0.1253, 0.9724], ["La", 0.0311, 0.8146, 0.6717], ["La", 0.5378, 0.739, 0.4615], ["La", 0.1922, 0.0678, 0.9039], ["O", 0.907, 0.8636, 0.4382], ["O", 0.9525, 0.0438, 0.7678], ["N", 0.7782, 0.4616, 0.9497], ["La", 0.0603, 0.7532, 0.4861], ["La", 0.238, 0.2601, 0.8144], ["O", 0.4558, 0.3508, 0.6271], ["La", 0.7026, 0.315, 0.7532], ["O", 0.6156, 0.5649, 0.5931], ["O", 0.2628, 0.6064, 0.6215], ["O", 0.666, 0.3164, 0.5097], ["O", 0.2671, 0.4694, 0.8156], ["O", 0.8757, 0.8555, 0.8428], ["La", 0.9784, 0.6115, 0.5834], ["La", 0.4698, 0.2779, 0.4852], ["La", 0.9884, 0.4953, 0.95], ["O", 0.8566, 0.9138, 0.6514], ["O", 0.0113, 0.4274, 0.6214], ["O", 0.1796, 0.7588, 0.8092], ["O", 0.141, 0.6468, 0.539], ["La", 0.8358, 0.4194, 0.6636], ["La", 0.2555, 0.7532, 0.9549], ["N", 0.2056, 0.2689, 0.6881], ["La", 0.256, 0.7969, 0.5899], ["O", 0.3578, 0.992, 0.5812], ["O", 0.3965, 0.0917, 0.6657], ["La", 0.1616, 0.4668, 0.6683], ["O", 0.7144, 0.033, 0.9538], ["O", 0.0814, 0.013, 0.7011], ["La", 0.9431, 0.2874, 0.575], ["O", 0.1326, 0.1774, 0.5854], ["La", 0.3105, 0.5618, 0.5094], ["La", 0.5388, 0.0135, 0.6165], ["O", 0.0408, 0.5339, 0.8854], ["La", 0.864, 0.6145, 0.739], ["O", 0.4717, 0.7595, 0.957], ["La", 0.6106, 0.3669, 0.5767], ["O", 0.7964, 0.1086, 0.8776], ["O", 0.6661, 0.809, 0.8972], ["La", 0.7472, 0.247, 0.9353], ["La", 0.9644, 0.0937, 0.8304], ["O", 0.0563, 0.808, 0.6038], ["La", 0.6339, 0.1237, 0.8372], ["O", 0.8708, 0.8715, 0.9801], ["La", 0.1324, 0.918, 0.7638], ["La", 0.2558, 0.5263, 0.8803], ["N", 0.869, 0.3774, 0.4375], ["La", 0.0423, 0.7472, 0.8595], ["O", 0.5235, 0.0856, 0.4621], ["O", 0.6292, 0.6197, 0.9924], ["O", 0.8911, 0.4597, 0.5443], ["La", 0.6264, 0.752, 0.5596], ["O", 0.2603, 0.2673, 0.8809], ["O", 0.0642, 0.053, 0.4528], ["La", 0.7844, 0.4861, 0.4873], ["La", 0.4239, 0.3113, 0.9202], ["O", 0.5508, 0.2082, 0.9619], ["La", 0.3351, 0.228, 0.5768], ["O", 0.0073, 0.4537, 0.7163], ["O", 0.2421, 0.705, 0.4603], ["O", 0.5244, 0.8017, 0.6161], ["O", 0.5841, 0.8897, 0.506], ["O", 0.4217, 0.7203, 0.5278], ["La", 0.0287, 0.2321, 0.7321], ["O", 0.0385, 0.9542, 0.8919], ["O", 0.1707, 0.9109, 0.5236], ["La", 0.5796, 0.4487, 0.8357], ["O", 0.1711, 0.0553, 0.8253], ["La", 0.4532, 0.5782, 0.6395], ["N", 0.0421, 0.283, 0.8019], ["O", 0.7295, 0.6858, 0.46], ["O", 0.6855, 0.4909, 0.7012], ["O", 0.8893, 0.6424, 0.6589], ["O", 0.2289, 0.5228, 0.951], ["La", 0.7205, 0.7261, 0.8261], ["La", 0.7853, 0.0129, 0.7216], ["La", 0.8955, 0.9311, 0.5847], ["O", 0.5138, 0.536, 0.4653], ["O", 0.3403, 0.9068, 0.7622], ["O", 0.582, 0.2714, 0.8804], ["O", 0.991, 0.5776, 0.4619], ["La", 0.0996, 0.095, 0.5135], ["O", 0.9573, 0.28, 0.9507], ["La", 0.4177, 0.8924, 0.6995], ["O", 0.0805, 0.7304, 0.7308], ["La", 0.1389, 0.5788, 0.7739], ["La", 0.7046, 0.7653, 0.6652], ["O", 0.7756, 0.3012, 0.6112], ["La", 0.5188, 0.5714, 0.745], ["La", 0.3803, 0.9599, 0.5125], ["O", 0.6147, 0.9516, 0.6818], ["O", 0.701, 0.5476, 0.7785], ["O", 0.2561, 0.7319, 0.8874], ["La", 0.686, 0.0765, 0.5185], ["O", 0.8447, 0.7492, 0.5577], ["N", 0.9595, 0.6086, 0.8035], ["La", 0.1963, 0.0818, 0.6512], ["O", 0.4801, 0.9881, 0.8639], ["O", 0.5157, 0.7078, 0.695], ["La", 0.8395, 0.9224, 0.9107], ["O", 0.3056, 0.1541, 0.5124], ["La", 0.6294, 0.6136, 0.9227], ["La", 0.4125, 0.2896, 0.6936], ["O", 0.6734, 0.1093, 0.769], ["O", 0.5057, 0.6914, 0.8082], ["O", 0.8936, 0.0992, 0.5399], ["N", 0.3116, 0.9594, 0.9479], ["O", 0.7866, 0.7992, 0.7279], ["O", 0.2496, 0.8718, 0.6569], ["N", 0.3527, 0.3778, 0.4383], ["La", 0.3742, 0.8323, 0.8272], ["O", 0.0415, 0.7083, 0.9554], ["O", 0.5047, 0.359, 0.7596], ["O", 0.7367, 0.3137, 0.8187]]}, "structure_after_r2scan": {"lattice_angstrom": [[11.347, 0.0, 0.0], [0.0, 11.347, 0.0], [0.0, 0.0, 34.154]], "sites_fractional": [["Al", 0.9829, 0.9878, 0.4179], ["Ga", 0.273, 0.2906, 0.4045], ["Al", 0.9852, 0.4829, 0.4221], ["Ga", 0.2852, 0.7844, 0.4109], ["Al", 0.4891, 0.008, 0.4177], ["Ga", 0.7931, 0.2887, 0.4041], ["Al", 0.4691, 0.4748, 0.417], ["Ga", 0.7898, 0.7678, 0.418], ["As", 0.1145, 0.3842, 0.3729], ["As", 0.3734, 0.1286, 0.3725], ["As", 0.126, 0.8798, 0.3751], ["As", 0.3869, 0.631, 0.3732], ["As", 0.6191, 0.3755, 0.3742], ["As", 0.8778, 0.1207, 0.3727], ["As", 0.6331, 0.8821, 0.3791], ["As", 0.883, 0.6231, 0.375], ["Al", 0.0016, 0.2496, 0.3315], ["Ga", 0.2489, 0.0011, 0.3319], ["Al", 0.003, 0.7494, 0.3331], ["Ga", 0.2509, 0.5052, 0.3325], ["Al", 0.5019, 0.2499, 0.3314], ["Ga", 0.7488, 0.0008, 0.3321], ["Al", 0.5107, 0.757, 0.333], ["Ga", 0.7507, 0.5053, 0.3332], ["As", 0.1246, 0.125, 0.2907], ["As", 0.3754, 0.375, 0.2907], ["As", 0.1246, 0.625, 0.2907], ["As", 0.3754, 0.875, 0.2907], ["As", 0.6246, 0.125, 0.2907], ["As", 0.8754, 0.375, 0.2907], ["As", 0.6246, 0.625, 0.2907], ["As", 0.8754, 0.875, 0.2907], ["Al", 0.0, 0.0, 0.2492], ["Ga", 0.25, 0.25, 0.2492], ["Al", 0.0, 0.5, 0.2492], ["Ga", 0.25, 0.75, 0.2492], ["Al", 0.5, 0.0, 0.2492], ["Ga", 0.75, 0.25, 0.2492], ["Al", 0.5, 0.5, 0.2492], ["Ga", 0.75, 0.75, 0.2492], ["As", 0.1246, 0.375, 0.2076], ["As", 0.3754, 0.125, 0.2076], ["As", 0.1246, 0.875, 0.2076], ["As", 0.3754, 0.625, 0.2076], ["As", 0.6246, 0.375, 0.2076], ["As", 0.8754, 0.125, 0.2076], ["As", 0.6246, 0.875, 0.2076], ["As", 0.8754, 0.625, 0.2076], ["Al", 0.0, 0.25, 0.1661], ["Ga", 0.25, 0.0, 0.1661], ["Al", 0.0, 0.75, 0.1661], ["Ga", 0.25, 0.5, 0.1661], ["Al", 0.5, 0.25, 0.1661], ["Ga", 0.75, 0.0, 0.1661], ["Al", 0.5, 0.75, 0.1661], ["Ga", 0.75, 0.5, 0.1661], ["As", 0.1246, 0.125, 0.1246], ["As", 0.3754, 0.375, 0.1246], ["As", 0.1246, 0.625, 0.1246], ["As", 0.3754, 0.875, 0.1246], ["As", 0.6246, 0.125, 0.1246], ["As", 0.8754, 0.375, 0.1246], ["As", 0.6246, 0.625, 0.1246], ["As", 0.8754, 0.875, 0.1246], ["Al", 0.0033, 0.9975, 0.0813], ["Ga", 0.2485, 0.2491, 0.0827], ["Al", 0.0035, 0.4961, 0.0819], ["Ga", 0.2471, 0.7509, 0.0823], ["Al", 0.5003, 0.9981, 0.0834], ["Ga", 0.7556, 0.2449, 0.0839], ["Al", 0.4995, 0.5001, 0.0839], ["Ga", 0.75, 0.7469, 0.0829], ["As", 0.119, 0.3645, 0.0372], ["As", 0.3762, 0.1227, 0.0432], ["As", 0.1292, 0.874, 0.0379], ["As", 0.367, 0.6175, 0.0417], ["As", 0.6293, 0.3723, 0.0465], ["As", 0.8762, 0.1217, 0.0392], ["As", 0.6161, 0.868, 0.0414], ["As", 0.8757, 0.6189, 0.0423], ["Al", 0.0228, 0.2101, 0.9932], ["Ga", 0.2523, 0.0175, 0.9965], ["Al", 0.9736, 0.7633, 0.0003], ["Ga", 0.2742, 0.4667, 0.999], ["Al", 0.493, 0.2644, 0.0068], ["Ga", 0.7632, 0.972, 0.0032], ["Al", 0.5165, 0.713, 0.0022], ["Ga", 0.7363, 0.4986, 0.0017], ["O", 0.8267, 0.2093, 0.7026], ["O", 0.4671, 0.4696, 0.8921], ["O", 0.3904, 0.3604, 0.9851], ["La", 0.5199, 0.9329, 0.93], ["O", 0.5063, 0.1366, 0.5495], ["O", 0.6719, 0.9577, 0.5768], ["O", 0.3214, 0.4974, 0.6918], ["O", 0.3929, 0.8954, 0.4345], ["O", 0.3929, 0.3942, 0.5357], ["La", 0.9052, 0.4282, 0.8342], ["N", 0.726, 0.5387, 0.8607], ["O", 0.1317, 0.1154, 0.9774], ["La", 0.0647, 0.786, 0.6682], ["La", 0.5234, 0.7315, 0.4623], ["La", 0.1644, 0.0582, 0.9082], ["O", 0.9062, 0.8669, 0.4377], ["O", 0.9444, 0.0186, 0.7626], ["N", 0.7743, 0.4498, 0.9506], ["La", 0.0712, 0.7555, 0.4792], ["La", 0.2269, 0.2331, 0.8152], ["O", 0.4246, 0.3502, 0.6225], ["La", 0.7023, 0.2796, 0.7538], ["O", 0.5816, 0.5863, 0.6062], ["O", 0.1802, 0.6302, 0.6238], ["O", 0.6657, 0.3194, 0.5143], ["O", 0.2654, 0.4403, 0.8155], ["O", 0.8854, 0.8438, 0.8439], ["La", 0.9661, 0.6169, 0.5857], ["La", 0.4734, 0.2802, 0.4845], ["La", 0.9861, 0.484, 0.9493], ["O", 0.8722, 0.8876, 0.6661], ["O", 0.972, 0.4206, 0.615], ["O", 0.1951, 0.7302, 0.8067], ["O", 0.1331, 0.6593, 0.5365], ["La", 0.8204, 0.3912, 0.6618], ["La", 0.2344, 0.7554, 0.9479], ["N", 0.1851, 0.2552, 0.6811], ["La", 0.238, 0.8111, 0.5796], ["O", 0.3028, 0.0283, 0.5852], ["O", 0.3969, 0.0875, 0.6702], ["La", 0.1257, 0.4534, 0.6633], ["O", 0.7113, 0.0159, 0.9534], ["O", 0.1135, 0.9877, 0.7046], ["La", 0.8984, 0.3073, 0.5622], ["O", 0.0996, 0.2367, 0.5637], ["La", 0.2867, 0.5474, 0.5019], ["La", 0.5045, 0.0121, 0.6129], ["O", 0.0389, 0.5177, 0.8847], ["La", 0.8774, 0.6012, 0.7371], ["O", 0.4609, 0.7515, 0.956], ["La", 0.5774, 0.3957, 0.5787], ["O", 0.8084, 0.0856, 0.8807], ["O", 0.6774, 0.7871, 0.8967], ["La", 0.7487, 0.2303, 0.935], ["La", 0.9434, 0.0853, 0.8237], ["O", 0.0563, 0.8725, 0.6023], ["La", 0.6379, 0.0908, 0.8393], ["O", 0.8721, 0.8648, 0.9835], ["La", 0.1326, 0.8968, 0.7652], ["La", 0.2559, 0.4994, 0.8808], ["N", 0.8709, 0.3817, 0.4381], ["La", 0.0512, 0.7246, 0.8561], ["O", 0.5289, 0.0895, 0.459], ["O", 0.6275, 0.6168, 0.9909], ["O", 0.852, 0.502, 0.5421], ["La", 0.6076, 0.7514, 0.5603], ["O", 0.2513, 0.2518, 0.8817], ["O", 0.0479, 0.0672, 0.4536], ["La", 0.7536, 0.4892, 0.4819], ["La", 0.4244, 0.2836, 0.9198], ["O", 0.5588, 0.2056, 0.965], ["La", 0.3003, 0.2412, 0.5713], ["O", 0.9848, 0.4217, 0.7125], ["O", 0.2602, 0.707, 0.4576], ["O", 0.4533, 0.8176, 0.5956], ["O", 0.5703, 0.8853, 0.5057], ["O", 0.4362, 0.6714, 0.5206], ["La", 0.0214, 0.2067, 0.7271], ["O", 0.0656, 0.8853, 0.9073], ["O", 0.1856, 0.905, 0.5168], ["La", 0.5861, 0.4257, 0.8348], ["O", 0.1421, 0.0384, 0.8313], ["La", 0.3965, 0.6151, 0.6409], ["N", 0.0371, 0.2626, 0.7978], ["O", 0.7266, 0.6959, 0.462], ["O", 0.7018, 0.5249, 0.6934], ["O", 0.9143, 0.6285, 0.66], ["O", 0.223, 0.5189, 0.9505], ["La", 0.7312, 0.7098, 0.8251], ["La", 0.7739, 0.9678, 0.7217], ["La", 0.8637, 0.9475, 0.601], ["O", 0.5438, 0.5173, 0.4594], ["O", 0.3425, 0.8978, 0.7667], ["O", 0.5806, 0.2408, 0.8809], ["O", 0.0391, 0.5678, 0.4599], ["La", 0.0822, 0.0844, 0.5161], ["O", 0.9569, 0.2648, 0.9512], ["La", 0.4285, 0.8937, 0.7034], ["O", 0.0783, 0.7137, 0.731], ["La", 0.1557, 0.5583, 0.7715], ["La", 0.7136, 0.7222, 0.6608], ["O", 0.741, 0.3032, 0.6062], ["La", 0.5528, 0.5663, 0.7407], ["La", 0.3795, 0.9843, 0.5084], ["O", 0.6152, 0.9264, 0.6722], ["O", 0.7228, 0.497, 0.7759], ["O", 0.2662, 0.7067, 0.8843], ["La", 0.6784, 0.0705, 0.5197], ["O", 0.8069, 0.7525, 0.5902], ["N", 0.973, 0.5904, 0.8023], ["La", 0.2018, 0.0595, 0.6509], ["O", 0.4872, 0.9572, 0.8629], ["O", 0.5039, 0.7001, 0.6898], ["La", 0.8474, 0.899, 0.9124], ["O", 0.2911, 0.1619, 0.5059], ["La", 0.6268, 0.5955, 0.9208], ["La", 0.3906, 0.2976, 0.6884], ["O", 0.6672, 0.0794, 0.7715], ["O", 0.5252, 0.665, 0.8055], ["O", 0.877, 0.0914, 0.5437], ["N", 0.3118, 0.9686, 0.9467], ["O", 0.7458, 0.7606, 0.7363], ["O", 0.2792, 0.8512, 0.6579], ["N", 0.3522, 0.386, 0.438], ["La", 0.3858, 0.8028, 0.8267], ["O", 0.0345, 0.6865, 0.9615], ["O", 0.5159, 0.3562, 0.7455], ["O", 0.7406, 0.2768, 0.8196]]}, "definitions": "The barrier for holes is the channel's valence edge less the insulator's, and that for electrons is the insulator's conduction edge less the channel's. By our own rule, the glass's valence edge passes over one filled level for every 20 anions, which in oxides usually puts it 0.2 to 0.7 eV under the highest, and with nitrogen can put it further. Its conduction edge passes over up to as many empty levels that are spread over fewer than ten atoms.", "run_times": ["r²SCAN and HSE06 on the channel's crystal in our DFT code (8 atoms): 41 s on 16 vCPUs (AMD EPYC).", "melt, quench and vibrations of the glass with PET-MAD, 6 runs (90 atoms): 1,530 to 3,086 s each on 4 vCPUs (AMD EPYC).", "r²SCAN relaxation of the glass in our DFT code, 6 runs (90 atoms): 169 to 448 s each on 16 vCPUs (AMD EPYC, Intel Xeon).", "levels of the glass in our DFT code, once with HSE06 and twice with dielectric-dependent PBE0, 6 runs (90 atoms): 265 to 980 s each on 16 vCPUs (AMD EPYC, Intel Xeon).", "melt and quench of the insulator on the channel with PET-MAD, 10 runs (216 atoms): 424 to 1,223 s each on 16 vCPUs (AMD EPYC, Intel Xeon).", "r²SCAN relaxation of the stack in our DFT code, 10 runs (216 atoms): 259 to 570 s each on 16 vCPUs (AMD EPYC, Intel Xeon)."]}